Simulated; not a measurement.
{"formula": "IrV3O9", "space_group": "C2/c", "property": "point defect", "of": {"defect": "Si on V's site", "site": ["V", "8f", 0.1221, 0.1002, 0.1814]}, "method": {"name": "r²SCAN supercell at one k-point, searched from several starting structures in PBEsol, relaxed in VASP, given its energies by single points in our DFT code, corrected for its size, and set against HSE06's band edges", "program": "VASP 6.6.1 for the supercells' structures, with our DFT code for their energies, our DFT code for the band edges and the permittivity, and pydefect 0.10.1 for the correction", "known_error": "Twenty-four acceptors' levels were 0.26 eV from measured ones on average, and mostly too deep, and localised holes were up to 0.8 eV too deep; formation energies were 0.5 eV off for Schottky and Frenkel pairs, nearly all in halides, and a like calculation of neutral oxygen vacancies was 0.8 eV off. All those tests but the oxygen vacancies' had VASP's energies for the supercells, and not our DFT code's. The cells weren't relaxed again in our DFT code, which would usually change the energies only slightly."}, "notes": ["Charges from +1 to −1 were calculated, in a supercell of 78 atoms whose images lie 10.1 Å apart. There, at one mean-value k-point, away from Γ, VASP relaxed nine defect structures with PBEsol, and then, with r²SCAN, the best at each charge that the defect held. A relaxation stops, often at its first step in the second functional, once it is predicted to gain under 4 meV more in the first or 8 meV in the second, and that gain is counted. One that runs out of steps may have up to 50 meV left. The size correction (after Kumagai and Oba) uses a static permittivity of 10.7 to 13.1 by axis. Of two sites it is on the one that is lowest at a charge of −1, by 0.03 eV in PBEsol. Its other charges were started only there, and on another site its levels may differ.", "O₂ is taken as no richer than at 1000 K and 1 bar, and all else is at 0 K.", "Only the nearest neighbours are listed, so longer bonds may be left out."], "caution": "Some of these results are doubtful; see the notes after them.", "structure": {"cell": {"a": 14.072, "b": 6.981, "c": 10.053, "beta": 126}, "sites": [["Ir", "4c", 0.25, 0.25, 0], ["V", "4e", 0, 0.4746, 0.25], ["V", "8f", 0.1221, 0.1002, 0.1814], ["O", "4a", 0, 0, 0], ["O", "8f", 0.0732, 0.327, 0.1953], ["O", "8f", 0.1026, 0.3922, 0.9095], ["O", "8f", 0.1619, 0.0392, 0.8418], ["O", "8f", 0.2314, 0.1254, 0.1613]], "relaxed_in": "r²SCAN", "starting_structure": "a calculated one from the Alexandria database"}, "values": {"host_band_gap_eV": 1.67, "stable_charges": [0, -1], "further_charges_may_be_stable": true, "transition_levels": [{"charges": "0/-1", "above_valence_band_eV": 0.46, "below_conduction_band_eV": 1.21, "kind": "hole localised at the defect"}], "formation_energy_with_fermi_level_at_valence_band_top_eV": {"0": 1.67, "-1": 2.13}, "formation_energy_with_fermi_level_in_mid_gap_eV": 1.29, "growth_for_these_energies": {"favours_the_defect": "most", "chemical_potentials_from_elements_at_0_K_eV": {"Si": -6.26, "V": -5.16}, "in_equilibrium_with": ["solid V₂O₅ from our own calculations", "solid V₆O₁₃ from the Materials Project", "solid SiO₂ from the Materials Project"]}, "unpaired_electrons": {"0": 1, "-1": 0}}, "ground_state": {"method": "r²SCAN", "program": "our DFT code", "energy_above_hull_meV_per_atom": 4, "magnetic_order": "none"}, "notes_on_the_results": {"notes": ["Aligned by the mean electrostatic potential, HSE06's valence-band top lies 0.53 eV below r²SCAN's, and its conduction-band bottom 0.40 eV above r²SCAN's, whose gap is 0.73 eV with the supercell's settings. These values leave out spin–orbit coupling, which narrows the ground state's gap by 0.07 eV. Unless it is said below, a deep level stays put while those edges move, so its depth changes by that edge's shift.", "The formation energies and levels are from single points in our DFT code with r²SCAN, at the same k-point, on the structures that VASP relaxed: the perfect cell's and the defect's at charges of 0 and −1, and also as the trapped hole distorts it. The elements' energies are our DFT code's too, as the chemical potentials are. The structures, the spins, the orbitals that decide which states count and the relaxation that follows a capture are VASP's. So are r²SCAN's own gap and band edges above.", "At the level (0/−1) the hole is localised on a single Ir (one with 6 O neighbours). Its energy is taken from the orbital that it empties, in the distorted cell with that orbital filled, since r²SCAN would spread it out, and moves with the valence-band top from r²SCAN to HSE06. In our tests holes that spread this far over their neighbours came out 0.2 to 0.3 eV too deep in a cell of the usual size. It isn't known whether the defect can turn positive, since no starting structure put a second hole into the first one's distortion.", "At a charge of −1, it has 4 O at 1.60 to 1.67 Å, where V had 4 O at 1.67 to 1.77 Å. At a charge of 0 the defect has the localised hole. 48% of its orbital is on one Ir, with 11% on one O nearby. The Ir's 6 bonds to O, of 1.99 Å, change by between −0.04 and +0.01 Å.", "These energies put the crystal 4 meV per atom above its competing phases of other formulas, which is within the functional's error, so it is taken as level with them, which narrows the chemical potentials' range or fixes them.", "The following capture's numbers are only for information, and aren't settled, since the carrier is loosely trapped, and in GaN such a one's emission came out 0.8 eV too low. At a charge of 0 the defect can capture an electron from the conduction-band bottom, which frees 1.21 eV. The atoms then move, by 1.1 amu^½ Å in mass-weighted distance, and give 0.19 eV to phonons, so the emission peaks at 1.01 eV. Of that relaxation, 0.08 eV is the correction for the cell's size, mostly for the ions' polarisation beyond it. The motion and its forces are only those within the cell. By the forces that set off that motion, the phonons' mean energy is 98 meV, and so the Huang–Rhys factor is 2.0. That makes the band 0.33 eV wide at half its height in the cold, and 0.33 eV at 300 K. The two states' parabolas cross 1.3 eV up, which is the classical barrier to capture without light. Any error in HSE06's gap passes into these energies.", "The remaining notes are on the crystal's structure and ground state.", "In our tests on compounds of Rh, Ir, Pd, Pt or Au with oxygen or a halogen, so narrow a gap in r²SCAN was typically 45 to 65% narrower than HSE06's, which may itself be too wide."]}, "run_times": {"this_property": ["Our DFT code, r²SCAN single point (26 atoms, 30 k-points): 15 s on 4 vCPUs (Intel Xeon).", "Our DFT code, HSE06 single point with band energies (26 atoms, 45 k-points, bands at 3 k-points): 7.9 min on 16 vCPUs (Intel Xeon).", "Our DFT code, r²SCAN single point with band energies (26 atoms, 60 k-points, bands at 4 k-points): 13 s on 16 vCPUs (Intel Xeon).", "Our DFT code, r²SCAN DFPT Γ-point phonons, permittivity and Born charges with their ground state (26 atoms, 60 k-points, further k-points of its own for the field's response): 5.2 min on 16 vCPUs (Intel Xeon).", "pydefect, finite-size charge corrections, 13 runs: 2 to 3 s each on 4 vCPUs, summing to 31 s.", "Our DFT code, r²SCAN single point, 4 runs (78 atoms, 1 k-point): from 22 s (charged cell) to 72 s (spin-polarised) on 4 vCPUs (Intel Xeon), summing to 2.9 min.", "Our DFT code, r²SCAN single point with band energies (26 atoms, 60 k-points, bands at 13 k-points): 25 s on 4 vCPUs (Intel Xeon).", "Its runs, timed or not, include those on the perfect crystal, and any on an element, but not those behind its hull of competing phases."]}}